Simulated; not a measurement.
{"material": "amorphous Si₅₀Ba₃₃Ti₁₇ oxide", "nominal_atomic_percent": {"Ba": 12.36, "O": 62.55, "Si": 18.73, "Ti": 6.37}, "how_its_cells_were_made": "The learned potential PET-MAD-S 1.6 cooled 6 melts of about 100 atoms (starting temperature 3700 to 4300 K) at 82 to 95 K/ps, with its pressure corrected to DFT's, to 45% of their starting temperature, and then to 300 K in a few ps. VASP, in r²SCAN+rVV10 without spin, then relaxed each glass's atoms and volume at 0 K. Springs kept the hot anions from pairing. So fast a quench leaves more disorder than a real glass has, and the composition may really crystallise or unmix.", "cell": "Number 1 of 6. One cell's values scatter about the glass's.", "atoms_in_the_cell": {"Ba": 12, "O": 62, "Si": 19, "Ti": 6}, "structure": {"method": "A learned potential's quench, last relaxed in r²SCAN+rVV10 by our DFT code.", "cubic_cell_side_angstrom": 11.434, "positions_angstrom": {"Ba": [[9.33, 5.92, 5.92], [10.93, 1.91, 6.54], [7.54, 1.06, 7.78], [3.41, 4.83, 1.07], [3.31, 10.73, 4.94], [6.02, 4.92, 9.0], [2.4, 8.67, 0.77], [2.5, 1.48, 10.21], [9.01, 2.25, 3.07], [10.2, 6.59, 1.47], [1.6, 7.13, 5.01], [6.27, 8.63, 6.72]], "O": [[7.54, 6.2, 0.55], [3.68, 4.16, 7.68], [5.08, 6.98, 1.91], [8.76, 9.29, 0.19], [1.27, 9.02, 8.68], [1.03, 10.88, 3.29], [4.02, 8.81, 9.0], [9.47, 2.77, 9.09], [10.68, 2.17, 0.14], [5.36, 11.01, 6.92], [0.7, 1.73, 2.21], [8.6, 8.57, 5.9], [5.58, 6.24, 6.89], [11.07, 5.85, 3.88], [1.75, 5.43, 9.16], [5.24, 9.11, 0.15], [6.41, 2.38, 3.95], [6.85, 7.94, 9.87], [7.84, 10.64, 4.46], [1.47, 2.55, 8.07], [9.9, 9.0, 8.76], [1.65, 3.26, 0.27], [11.33, 7.45, 7.02], [8.84, 0.44, 11.24], [10.14, 10.78, 1.94], [1.78, 4.43, 5.83], [2.99, 8.64, 6.56], [1.2, 6.24, 0.27], [10.91, 3.21, 4.45], [3.99, 3.34, 3.3], [3.13, 0.89, 2.9], [5.39, 1.61, 1.23], [3.4, 2.54, 5.52], [5.8, 2.94, 6.57], [4.86, 11.26, 9.59], [9.36, 11.18, 6.46], [1.93, 11.2, 0.78], [4.16, 1.65, 7.98], [2.86, 10.88, 7.9], [3.59, 8.63, 3.33], [1.8, 4.34, 3.43], [8.28, 2.88, 5.74], [5.47, 11.42, 3.59], [6.3, 9.03, 2.98], [11.02, 4.39, 7.6], [4.85, 6.34, 10.82], [6.57, 4.84, 4.96], [5.53, 7.23, 4.54], [10.8, 4.8, 10.22], [7.57, 11.06, 1.91], [4.5, 3.12, 10.64], [6.17, 4.01, 0.96], [11.28, 7.23, 9.79], [8.23, 4.79, 2.71], [10.39, 9.81, 4.39], [8.66, 5.24, 8.49], [11.12, 4.05, 1.98], [7.01, 2.27, 10.49], [8.66, 3.75, 0.42], [0.21, 8.57, 2.35], [3.91, 5.28, 4.9], [7.28, 10.26, 9.23]], "Si": [[9.96, 4.39, 8.85], [9.09, 10.01, 5.39], [11.29, 8.15, 8.44], [5.77, 2.67, 0.03], [0.15, 4.36, 3.57], [0.36, 2.86, 1.07], [1.73, 0.48, 2.19], [4.19, 2.86, 6.91], [7.61, 4.72, 1.26], [0.64, 5.86, 10.25], [4.37, 0.07, 8.06], [6.77, 10.56, 3.24], [5.35, 5.83, 5.38], [2.74, 9.21, 8.02], [5.06, 7.99, 3.17], [2.95, 3.94, 4.6], [8.84, 10.74, 0.94], [6.8, 3.25, 5.25], [11.13, 9.95, 2.96]], "Ti": [[5.5, 9.52, 9.91], [9.0, 2.29, 10.83], [5.98, 7.24, 0.25], [4.85, 1.77, 2.95], [8.4, 9.02, 9.81], [1.66, 4.23, 7.7]]}}, "density": {"method": "The volume that VASP's r²SCAN+rVV10 gave after the learned potential's quench.", "known_error": "It was 4% from the measured density (root mean square) in 45 oxide glasses and dense films.", "g_per_cm3": 3.84}, "thermal_conductivity": {"method": "Calculated by the harmonic theory of Allen and Feldman, in r²SCAN+rVV10 without spin, by our plane-wave PAW DFT code. That relaxed the cell's atoms again at its volume, to 0.003 eV/Å, and found its force constants by perturbation theory, at 500 eV and Γ. They were interpolated to 4×4×4 wavevectors, with the long-ranged forces of the Born charges. A mode's diffusivity sums its couplings to the others by the heat flux, and we gave that sum's delta function a Gaussian's standard deviation of 1.3 meV, which is four spacings of the lower half of the modes. The modes have Bose–Einstein statistics, and the structure is frozen at every temperature. Anharmonicity, the long free paths of sound waves, any electrons' heat and a film's interfaces are left out.", "known_error": "It usually reads low, and it failed its check on films. For about 55 bulk oxide glasses at room temperature, it gave a median 0.8 of the measured value, and 0.65 to 1.1 for eight in ten. About a quarter of those were measured as diffusivities, which we multiplied by our own heat capacities. For 19 oxide and nitride films the median was 0.8 too, but that range was 0.5 to 1.6, and it predicted the changes between one laboratory's films no better than assuming none. In–Zn and In–Ga–Zn oxides read 0.45 to 0.75, and no oxide of Hf or Zr could be checked. Other temperatures are nearly unchecked, and the cold values can be much lower still, as Si₃N₄'s was at 100 K.", "at_300_k_w_per_m_k": 0.576, "along_x_y_and_z_at_300_k_w_per_m_k": [0.665, 0.571, 0.491], "by_temperature_w_per_m_k": {"100 K": 0.33, "150 K": 0.424, "200 K": 0.49, "250 K": 0.539, "300 K": 0.576, "400 K": 0.627, "500 K": 0.659, "600 K": 0.68}}, "dielectric_response": {"method": "Perturbation theory in r²SCAN+rVV10 by our DFT code, on a shifted 2×2×2 mesh, with the ions' part from the harmonic modes at Γ. One soft mode can dominate that part in a cell.", "known_error": "These weren't themselves checked against measurements. In 356 oxide cells both constants were a median 2% above those of a method in VASP, whose static constant erred by about 25% against measured oxides. That one was 1.6 to 1.8 times too high for five of nine films with much La or Zr, and only 0.4 to 0.6 of the four highest measured constants, those of Nb₂O₅, SrTa₂O₆, LaLuO₃ and a bismuth borate.", "electronic_dielectric_constant": 2.96, "static_dielectric_constant": 9.54, "mean_born_charges_e": {"Ba": 2.68, "O": -1.91, "Si": 3.32, "Ti": 3.91}}, "run_times": ["r²SCAN+rVV10 relaxation, perturbation theory with a field and Allen–Feldman sums in our DFT code (99 atoms): 597 s on 16 vCPUs (AMD EPYC)."]}